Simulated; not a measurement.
{"formula": "Fr2KAs", "space_group": "P6_3/mmc", "property": "electric field gradients and quadrupole couplings", "method": {"name": "r²SCAN+rVV10", "program": "dft", "known_error": "In our tests on 74 crystals, 83 quadrupole couplings of various elements lay typically 10% from the measured ones, and within 25% four times in five, though small ones can be far off."}, "notes": ["The gradients are for atoms at rest. Vzz is the tensor's principal value of largest size. A coupling is the size of eQVzz/h, for the isotope's tabulated quadrupole moment Q (Stone, IAEA, INDC(NDS)-0833, 2021).", "We haven't compared a gradient at Fr with measurement, so the known error doesn't cover it.", "The values leave out spin–orbit coupling.", "The remaining notes are on the crystal's structure and ground state.", "Rough estimates, from structures that learned potentials relaxed, put some other structures of this formula higher, and DFT didn't calculate them.", "Nearly all the compounds of Fr from which the hull is built are copies of like elements' compounds, so a missing competing phase is likelier than usual."], "caution": "The crystal's structure or ground state is in some doubt; see the notes after the results.", "values": {"sites": {"Fr": {"Vzz_1e21_V_per_m2": -9.14, "asymmetry": 0.0}, "K": {"Vzz_1e21_V_per_m2": 4.24, "asymmetry": 0.0, "isotope": "39K", "quadrupole_coupling_size_MHz": 6.18, "highest_NQR_line_MHz": 3.09}, "As": {"Vzz_1e21_V_per_m2": 3.05, "asymmetry": 0.0, "Vzz_axis": "along c", "isotope": "75As", "quadrupole_coupling_size_MHz": 22.9, "highest_NQR_line_MHz": 11.5}}}, "structure": {"cell": {"a": 5.903, "c": 12.011}, "sites": [["Fr", "4f", "1/3", "2/3", 0.5868], ["K", "2b", 0, 0, 0.25], ["As", "2c", "1/3", "2/3", 0.25]], "relaxed_in": "r²SCAN+rVV10", "starting_structure": "a guess, made by putting other elements into another crystal's structure, with its cell estimated from like compounds, by learned potentials and a fit to DFT's volumes"}, "ground_state": {"method": "r²SCAN+rVV10", "program": "dft", "energy_above_hull_meV_per_atom": 0, "magnetic_order": "none"}, "notes_on_the_results": {"notes": ["By Löwdin's projections, As's p orbital along the axis of Vzz holds 1.57 electrons, and the two across it 1.59 each on average. These counts move charge from anions to cations, so they compare only between sites with like neighbours, and to about 0.03 electron. In our tests an imbalance of under 0.2 electron followed the gradient poorly.", "The remaining notes are on the crystal's structure and ground state.", "In r²SCAN+rVV10, a gap as narrow as this crystal's is often half the real one, or less."]}, "run_times": {"this_property": ["r²SCAN+rVV10 single point with electric field gradients, 2 runs (8 atoms): 15 s (1,372 k-points) and 16 s (726 k-points) on 16 vCPUs (Intel Xeon).", "r²SCAN+rVV10 single point (8 atoms, 324 k-points): 78 s on 4 vCPUs (Intel Xeon).", "Together these used 13 vCPU-minutes."]}}